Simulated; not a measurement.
{"material": "LiPd2Sn", "structure_type": "space group Fm-3m", "space_group": "Fm-3m (225)", "method": "Plane-wave PAW DFT, on a perfect, fully ordered crystal. r²SCAN, PBEsol and RPBE each relaxed it at 0 K within its space group, and searched its primitive cell for a lower electronic or magnetic state. Each keeps its own lattice. The main method is r²SCAN, whose lattice and moments any further method takes, with no such search. Spin–orbit coupling is left out unless it's named. Each film or square line is a flawless single crystal at 295 K, with the bulk's bands, and with walls that are assumed to scatter every electron diffusely. Grain boundaries, liners, surface states and confinement are left out, so the narrowest widths only show that model's limit. It's solved in the relaxation-time approximation, in which each state takes the transport time of the nearest patch of the Fermi surface in the bulk's full Boltzmann solution for scattering by phonons. A mean is over 192 evenly spread orientations, as for long grains in series.", "lab_check": "This model passed its lab check on elemental metals' films. With diffuse faces the main method differed from 16 measured rises in resistivity of thin single-crystal films, of 6 elemental metals and nearly all from one laboratory, by 39% on average (12 too low), where our limit for passing is 50%, and gave about half of the one magnet's. It differed from 12 less certain values by a factor of 1.5 on average. An earlier study of this model missed a stricter limit on more films. Lines are unchecked. No compound has a firm check.", "conventional_cell_by_method": {"r²SCAN": {"a_A": 6.2938}, "PBEsol": {"a_A": 6.2515}, "RPBE": {"a_A": 6.4125}}, "primitive_cell_in_r²SCAN": {"vectors_A": [[0.0, 3.1469, 3.1469], [3.1469, 0.0, 3.1469], [3.1469, 3.1469, 0.0]], "fractional_sites": [["Li", 0.0, 0.0, 0.0], ["Pd", 0.25, 0.25, 0.25], ["Pd", 0.75, 0.75, 0.75], ["Sn", 0.5, 0.5, 0.5]]}, "doubts": ["Some of these results are doubtful; see the notes after them."], "largest_difference_from_a_fuller_solution_on_the_Cartesian_axes_at_5_to_20_nm_percent": {"r²SCAN": 0.9, "RPBE": 1.0, "r²SCAN with spin–orbit coupling": 0.8}, "widths_nm": [2, 3, 4, 5, 7, 10, 15, 20, 30, 50], "mean_resistivity_uohm_cm": {"r²SCAN": {"bulk": 9.06, "film": [27.9, 22.4, 19.4, 17.6, 15.3, 13.5, 12.0, 11.3, 10.5, 9.89], "line": [50.3, 37.0, 30.2, 26.1, 21.4, 17.7, 14.8, 13.4, 11.9, 10.7]}, "RPBE": {"bulk": 10.2, "film": [29.9, 24.1, 21.0, 19.0, 16.6, 14.8, 13.2, 12.5, 11.7, 11.1], "line": [52.9, 39.1, 32.1, 27.8, 22.8, 19.1, 16.1, 14.6, 13.1, 11.9]}, "r²SCAN with spin–orbit coupling": {"bulk": 9.29, "film": [28.3, 22.7, 19.7, 17.8, 15.6, 13.8, 12.3, 11.5, 10.7, 10.1], "line": [50.7, 37.4, 30.6, 26.5, 21.7, 18.0, 15.1, 13.6, 12.1, 10.9]}}, "least_and_most_of_the_orientations_tried_in_r²SCAN_uohm_cm": {"film": {"5 nm": [15.2, 20.0], "10 nm": [12.1, 14.9], "20 nm": [10.5, 12.0]}, "line": {"5 nm": [22.7, 28.2], "10 nm": [15.9, 19.1], "20 nm": [12.4, 14.2]}}, "by_top_face_in_r²SCAN_uohm_cm": {"(001), with the current along [110]": {"film": {"5 nm": 20.0, "10 nm": 14.9, "20 nm": 12.0}, "line": {"5 nm": 27.0, "10 nm": 18.1, "20 nm": 13.5}}, "(001), with the current at right angles to [110]": {"film": {"5 nm": 20.0, "10 nm": 14.9, "20 nm": 12.0}, "line": {"5 nm": 27.0, "10 nm": 18.1, "20 nm": 13.5}}, "(110), with the current along [1-10]": {"film": {"5 nm": 15.2, "10 nm": 12.1, "20 nm": 10.5}, "line": {"5 nm": 27.0, "10 nm": 18.1, "20 nm": 13.5}}, "(110), with the current at right angles to [1-10]": {"film": {"5 nm": 16.9, "10 nm": 13.4, "20 nm": 11.4}, "line": {"5 nm": 28.1, "10 nm": 19.0, "20 nm": 14.1}}, "(111), with the current along [10-1]": {"film": {"5 nm": 17.7, "10 nm": 13.5, "20 nm": 11.2}, "line": {"5 nm": 27.0, "10 nm": 18.1, "20 nm": 13.5}}, "(111), with the current at right angles to [10-1]": {"film": {"5 nm": 17.7, "10 nm": 13.5, "20 nm": 11.2}, "line": {"5 nm": 25.2, "10 nm": 17.2, "20 nm": 13.1}}}, "no_result": {"PBEsol": "Its harmonic phonons have imaginary modes, of up to 0.59i meV, beside which the resistivity has no converged value. With any such modes left out, the bulk's mean came to 9.95 µΩ cm at 295 K, which may be far off."}, "mean_resistivity_of_a_10_nm_line": {"range_across_methods_as_percent_of_their_mean": 7.4, "over_copper's_in_the_same_functional": {"r²SCAN": 2.18, "RPBE": 2.2, "r²SCAN with spin–orbit coupling": 2.22}}, "mean_resistivity_of_a_5_nm_line": {"range_across_methods_as_percent_of_their_mean": 6.2, "over_copper's_in_the_same_functional": {"r²SCAN": 1.8, "RPBE": 1.8, "r²SCAN with spin–orbit coupling": 1.82}}, "notes_on_the_results": {"doubts": ["In r²SCAN, PBEsol and r²SCAN with spin–orbit coupling the program warned that its phonons hadn't converged with their meshes.", "Its lattice has imaginary harmonic phonons at 295 K in PBEsol, of up to 0.59i meV. Whether the real crystal keeps this structure wasn't calculated."]}, "run_times": ["r²SCAN relaxation of the crystal, with a search for lower electronic states, in the DFT code (4 atoms): 21 s on 32 vCPUs (AMD EPYC).", "PBEsol relaxation of the crystal, with a search for lower electronic states, in the DFT code (4 atoms): 92 s on 32 vCPUs (Intel Xeon).", "RPBE relaxation of the crystal, with a search for lower electronic states, in the DFT code (4 atoms): 17 s on 32 vCPUs (AMD EPYC).", "r²SCAN phonons and phonon-limited resistivity, in the DFT code (4 atoms): 68 s on one H100.", "PBEsol phonons and phonon-limited resistivity, in the DFT code (4 atoms): 42 s on one H100.", "RPBE phonons and phonon-limited resistivity, in the DFT code (4 atoms): 61 s on one H100.", "r²SCAN with spin–orbit coupling phonons and phonon-limited resistivity, in the DFT code (4 atoms): 1,908 s on 32 vCPUs (AMD EPYC)."]}